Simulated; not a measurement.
{"formula": "Tl2MnGeTe4", "space_group": "I-42m", "property": "piezoelectric response", "method": {"name": "r²SCAN+rVV10, from the Berry phases and stresses of strained cells, the Born charges and the vibrations at Γ, at 0 K, with those charges from Berry phases, and with the electronic permittivity in PBEsol+U (U = 3.9 eV on Mn), in its magnetic order and averaged over that order's domains", "program": "dft", "known_error": "In our tests of r²SCAN on three crystals like wurtzite, d₃₃ was 2 to 20% from the measured one, and a soft crystal's coefficients, or those whose electrons' and atoms' parts largely cancel, can be much further off; none of those tests was on a magnet."}, "notes": ["The coefficients are the independent ones of one structural domain, in Voigt's notation, with x along a and y in the plane of a and b. e is for a held strain, and d for a free crystal. Both change sign in the inverted crystal.", "The values leave out spin–orbit coupling.", "The remaining notes are on the crystal's structure and ground state.", "Without a U, the gap in r²SCAN+rVV10 of a compound with moments on an open d shell can be several times too narrow.", "With spin–orbit coupling a gap in r²SCAN+rVV10 is usually too narrow, so it needn't be nearer the real one than the gap without.", "r²SCAN+rVV10 can choose the wrong magnetic order, or give one to a crystal that really has none."], "caution": "Some of these results are doubtful; see the notes after them.", "structure": {"cell": {"a": 8.46, "c": 6.931}, "sites": [["Tl", "4c", 0, 0.5, 0], ["Mn", "2a", 0, 0, 0], ["Ge", "2b", 0, 0, 0.5], ["Te", "8i", 0.1711, 0.1711, 0.265]], "relaxed_in": "r²SCAN+rVV10", "starting_structure": "a measured one from the Crystallography Open Database"}, "values": {"largest_longitudinal_e_C_per_m2": null, "largest_longitudinal_d_pC_per_N": null, "largest_shear_d_pC_per_N": null, "size_of_hydrostatic_d_pC_per_N": null, "largest_longitudinal_g_mV_m_per_N": null, "largest_thickness_coupling_k2_percent": null, "largest_shear_thickness_coupling_k2_percent": null, "largest_clamped_film_e31f_C_per_m2": null, "largest_harvesting_figure_GPa": null, "e_C_per_m2": null, "d_pC_per_N": null}, "ground_state": {"method": "r²SCAN+rVV10", "program": "dft", "energy_above_hull_meV_per_atom": 0, "magnetic_order": "antiferromagnetic"}, "notes_on_the_results": {"notes": ["Those differ slightly, which adds to the error of any difference between the runs, and can by itself fail a check.", "Perturbation theory here doesn't take r²SCAN with spin, so the electronic permittivity, on which k² and g rest in part, is PBEsol+U's. HSE06 gave no electronic permittivity. The response to a field didn't converge with the k-points of our usual mesh, and no finer one was run. So PBEsol stood in for HSE06, with a U of 3.9 eV on Mn. In our tests PBEsol+U's value was 8 to 34% above HSE06's in seven magnets, and 81% in one with a narrow gap, so it doesn't compare well with another crystal's in HSE06.", "The numbers that follow are only as calculated, and are too unsure to count as results. In PBEsol+U the least direct gap is only 0.28 eV, under our limit of 0.3 eV, below which the response to a field may not be converged.", "Piezoelectric stress coefficients, with x along a and y in the plane of a and b: e₁₄ = 0.31 and e₃₆ = 0.31 C/m². Strain coefficients, for a free crystal, as calculated but too unsure to count: d₁₄ = 20.4 and d₃₆ = 23.9 pC/N.", "Elastic constants, with the atoms free and no field: C₁₁ = 40.4, C₁₂ = 19.1, C₁₃ = 18.3, C₃₃ = 60.4, C₄₄ = 15.2 and C₆₆ = 13.1 GPa.", "The longitudinal e is largest in size along (x, y, z) = (0.58, 0.58, 0.58), at +0.36 C/m². Of that, 0.00 comes from the electrons with the atoms held, and +0.36 from the atoms' shifts.", "A plate's most nearly longitudinal thickness vibration has a coupling k² of up to 1.1%, with the plate's normal along (x, y, z) = (0.61, 0.61, 0.51). Along it, the static permittivity with the cell held is 29.0, and the stiffness against stretching is 46 GPa. A shear thickness vibration's k² is up to 2.6%, with the normal along the lattice's [110]. Its motion is along (x, y, z) = (0.00, 0.00, 1.00), with an e of 0.31 C/m² in size and a stiffness at zero field of 15.2 GPa. The static permittivity along that normal is 27.0.", "In a film that its substrate holds in the plane, the transverse coefficient e₃₁,f, which is the charge on its faces for a stretch in the plane, is up to 0.36 C/m² in size, with the film's normal along (x, y, z) = (0.52, 0.73, 0.44). With that normal, e₃₁,f is −0.36 C/m² for a stretch along (x, y, z) = (−0.57, −0.09, 0.82), against −0.21 for one across that. Of the −0.36, −0.01 comes from the electrons with the atoms held, and −0.35 from the atoms' shifts, to which the vibration at 85 cm⁻¹ (87% Te, by kinetic energy) gives −0.23. The harvesting figure e₃₁,f²/ε is up to 0.50 GPa, with the normal along (x, y, z) = (0.51, 0.75, 0.42), where the film's relative permittivity is 28.7.", "In size, the largest longitudinal d is 12.4 pC/N, along (x, y, z) = (0.58, 0.58, 0.58). The largest voltage coefficient g of a plate with electrodes on its faces, which is d over the free crystal's permittivity, both along its normal, is 46.6 mV m/N, along (x, y, z) = (0.59, 0.59, 0.54). The largest shear coefficient of any cut is 23.9 pC/N in size, with the field along c, and the shear in the plane normal to the field. The crystal isn't polar, so an equal pressure on all sides gives no polarisation.", "A comparison in PBEsol, with a U of 3.9 eV on Mn, without dispersion forces, on the crystal relaxed again, gave no result. In PBEsol+U the crystal has no gap, so it screens a steady field completely. That relaxation, and any run in PBEsol with phonons or Berry phases, count in this record's times, but not in its values.", "The remaining notes are on the crystal's structure and ground state.", "A non-collinear magnetic order, of which none was calculated, is likely to be lower.", "In its magnetic order, a distortion shifts atoms by up to 0.02 Å, which is averaged out in the structure that is given."]}, "run_times": {"this_property": ["r²SCAN+rVV10 finite-difference Γ-point phonons with their ground state (16 atoms, 96 k-points, spin-polarised): 18 min on 16 vCPUs (Intel Xeon).", "r²SCAN+rVV10 single point with Berry-phase polarisation, 34 runs (16 atoms, spin-polarised): from 39 s to 4.9 min (both of those: 144 k-points) on 16 vCPUs, summing to 68 min.", "HSE06 single point (16 atoms, 18 k-points, spin-polarised): 3.5 min on 16 vCPUs (Intel Xeon).", "HSE06 DFPT permittivity and Born charges with their ground state (16 atoms, 18 k-points, spin-polarised): 1.7 h on 32 vCPUs (Intel Xeon).", "PBEsol+U single point, 6 runs (16 atoms, spin-polarised): from 11 s (16 k-points, light settings) to 24 s (24 k-points) on 4 vCPUs, summing to 1.8 min.", "PBEsol+U single point, 2 runs (16 atoms, spin-polarised): 24 s (96 k-points) and 24 s (128 k-points) on 16 vCPUs.", "PBEsol+U search for the lowest filling of the orbitals, 3 runs (16 atoms, 9 k-points, spin-polarised, light settings): 22 to 43 s each on 4 vCPUs, summing to 87 s.", "PBEsol+U single point with band energies, 6 runs (16 atoms, 96 k-points, spin-polarised): from 26 s (bands at 20 k-points) to 60 s (bands at 44 k-points) on 16 vCPUs, summing to 4.3 min.", "PBEsol+U DFPT permittivity and Born charges with their ground state (16 atoms, 96 k-points, further k-points of its own for the field's response, spin-polarised): 23 min on 16 vCPUs (Intel Xeon).", "r²SCAN+rVV10 finite-difference Γ-point phonons with their ground state (16 atoms, 360 k-points, spin-polarised): 6.2 h on 16 vCPUs (Intel Xeon).", "PBEsol+U relaxation, 3 runs (16 atoms, spin-polarised): from 21 s (96 k-points, 2 steps) to 36 s (48 k-points, 7 steps) on 16 vCPUs (AMD EPYC), summing to 86 s.", "Together these used 186 vCPU-hours."]}}